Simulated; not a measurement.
{"formula": "BaAg6Sn4", "space_group": "P-6m2", "property": "optical response and colour of a metal", "method": {"name": "r²SCAN", "program": "dft", "known_error": "In our tests on 21 metals, its reflectance near 633 nm missed the measured one by 4 percentage points in the median, but by 19 to 28 in copper, TiN and AuAl₂, and in an earlier test by 38 in VN."}, "notes": ["The spectrum is that of independent particles, without local fields or spin–orbit coupling. The free electrons' damping isn't calculated, but taken as 0.1 eV. The transitions between bands are smeared by 0.1 eV, and their lifetimes, which would smooth peaks and dips, are left out.", "A reflectance is a flat surface's at normal incidence, and the colour is that of its mirror reflection in daylight. They and ε are means over polarisations. The film is free-standing and has that mean ε, and the sunlight is AM1.5G. The sphere is far smaller than the wavelength, and a value for a range is a mean over photon energy.", "r²SCAN puts the filled d bands of Ag too high, so any transitions from them begin too low, in a true metal by some tenths of an eV.", "The lowest plasmon is taken as the first energy at which ε₁ rises through zero with an ε₂ under 2, or under 5 if that zero is sharp. The strongest peak of energy loss can lie far higher. Over 8 eV ε₁ often grazes zero, so the plasmon can be many eV wide, and another zero could have counted. Its energy hasn't been tested against measurement.", "The remaining notes are on the crystal's structure and ground state.", "r²SCAN puts grey tin, the reference for Sn, about 0.1 eV per atom too far below white tin, the metal (against the real difference in Mehl et al., arXiv:2010.07168). So a metal's formation energy can be about 0.1 eV too high for each Sn atom, as our fit to measured intermetallics also finds, with a wide scatter. That changes its energy above the hull only where elemental Sn is a competing phase."], "values": {"unscreened_plasma_energy_of_free_electrons_eV": 4.67, "least_unscreened_plasma_energy_over_polarisations_eV": 4.34, "polarisation_of_plasmon_and_onset": "along c", "lowest_plasmon_eV": 10.84, "interband_onset_eV": null, "reflectance_percent": {"450 nm": 55, "550 nm": 60, "633 nm": 67, "650 nm": 69}, "permittivity_at_633_nm": {"ε1": -11, "ε2": 13}, "interband_ε2": {"0.5 eV": 104, "0.75 eV": 75, "1 eV": 49, "1.25 eV": 33, "1.5 eV": 19, "2 eV": 12, "3 eV": 11, "5 eV": 4.4}, "plasmonic_quality_−ε1/ε2_at_633_nm": 0.89, "colour_CIELAB": {"L*": 82, "a*": 3, "b*": 5, "C*": 6}, "sunlight_absorbed_by_an_opaque_piece_percent": 30, "daylight_through_a_10_nm_film_percent": 33, "width_of_hyperbolic_range_eV": 0.0, "absorption_of_a_small_sphere_in_water_um2_per_um3": {"400 to 700 nm": 21, "700 to 1350 nm": 3.6}, "mean_interband_ε2_from_800_to_2500_nm": 52}, "structure": {"cell": {"a": 7.948, "c": 4.664}, "sites": [["Ba", "1a", 0, 0, 0], ["Ag", "3j", 0.5416, 0.4584, 0], ["Ag", "3k", 0.2097, 0.7903, 0.5], ["Sn", "1c", "1/3", "2/3", 0], ["Sn", "3k", 0.8013, 0.1987, 0.5]], "relaxed_in": "r²SCAN", "starting_structure": "a calculated one from the Alexandria database"}, "ground_state": {"method": "r²SCAN", "program": "dft", "energy_above_hull_meV_per_atom": 88, "magnetic_order": "none"}, "notes_on_the_results": {"notes": ["The free electrons' plasma energy is 4.67 eV (4.3 across c and 5.3 along c). The plasmon is given for light polarised along c, where the crystal conducts best. That polarisation's ε₁ first rises through zero at 2.35 eV, but with an ε₂ of 11 that is too damped to count as a plasmon. The lowest zero that is sharp, or has little loss, is the plasmon at 10.84 eV.", "For light polarised along c, the ε₂ of the transitions between bands is already over 1 at 0.3 eV, the lowest energy that is looked at, so no onset is given. A clear window, in which it stays under 1 just above the plasmon, is looked for only where the plasmon lies under 5 eV.", "At 633 nm, by axis, ε is −14 + 14i across c and −5.9 + 9.5i along c. Depending on the polarisation, it reflects 71% across c and 58% along c, a contrast of 14 points by the unrounded values.", "The absorption of a small sphere of it in water has no strong, clear peak between 0.5 and 5 eV, but rises to 116 μm² per μm³ by 5 eV. The sphere's plasmon needs ε₁ near −3.5 and a small ε₂.", "From 2.35 eV to 2.67 eV, ε₁ is negative for one polarisation and positive for another. But to count as hyperbolic it has to be larger in size than ε₂ in both, and no such range is 0.05 eV wide. Within that stretch it comes nearest at 2.52 eV, where ε is −7.0 + 8.8i across c and 2.2 + 14i along c."]}, "run_times": {"this_property": ["r²SCAN single point with independent-particle optics (11 atoms, 360 k-points, 169 bands, k·p interpolation between the k-points): 2.1 min on 4 vCPUs (AMD EPYC)."]}}